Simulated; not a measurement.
{"molecule": "WMe5", "what": "How pentamethyltungsten ionises, takes up an electron and breaks into ions, in the gas", "formula": "C5H15W", "ligands": {"Me": "methyl"}, "about": "Each species is calculated as one molecule in vacuum, in its lowest form found. Molecules are chosen to fill series, and some have never been made.", "series": ["The ions of MMe5, in the gas", "The ions of WX5, in the gas", "The ions of WMeₙ, in the gas", "Ions by the loss of Me from MMe5, in the gas", "Ions by the loss of X from WX5, in the gas", "Ions by the loss of Me from WMeₙ, in the gas"], "method": {"program": "PySCF 2.15.1, with density fitting. Our own code converges most of its orbitals, by direct minimisation, moves the atoms, and does some of its sums in a faster order.", "structures": "Relaxed in ωB97X-D3(BJ) and def2-TZVP (def2-SVP on C and H past 12 atoms), with core potentials beyond Kr, and with diffuse s and p functions for an anion. Differences of its forces gave the harmonic vibrations. Hirshfeld's charges and spins rest on spherical, spin-restricted Hartree–Fock atoms in their ground configurations, with fractional fillings.", "search": "A neutral's shapes, conformers and spins were searched with the learned potential OrbMol-v2, and then with DFT. Each ion was relaxed in its likely spins, first in def2-SVP, from the neutral's structure, from forms that the potential proposed and, with up to 8 atoms, from stretched and bent ones. It's the lowest form that any start reached, even if its bonds changed. Other isomers weren't searched for, and may lie lower.", "energies": "Differences of single points on those structures, with all electrons and scalar relativity (X2C), in x2c-TZVPPall with diffuse s, p and d functions (on H, x2c-TZVPall with a diffuse s). Each electronic state is the lowest found in ωB97X-D3(BJ), and the other methods start from it. Open shells are unrestricted, and so is a singlet where that was found to lower it. The main method is ωB97M-V, whose VV10 term is added after convergence, and B2GP-PLYP is a double hybrid. Each species has the spin that is lowest in ωB97M-V, unless all three other functionals put another lower. PBE0, and r²SCAN more so, tend to spread a hole or an extra electron too widely, which makes such ions too stable. An anion counts only if it holds its electron, in ωB97M-V and at its own structure, since the energy of one that doesn't depends on the basis.", "CCSD(T)": "On BHandHLYP's determinant of the same state, in x2c-QZVPPall with diffuse s to f functions (on H, x2c-TZVPPall with diffuse s and p). The empty orbitals are cut to the natural ones with fillings over about 10⁻⁴, and MP2 adds the rest. The valence is correlated, with the outer core of groups 1 to 12 and the filled d shell of groups 13 and 14. It isn't extrapolated to a complete basis.", "shared_terms": "Every method's value includes the same spin–orbit shift, from two-component X2C with Boettger's screening, in a split-valence basis, with 30% exact and 70% non-collinear Slater exchange, whose spin part is scaled where a transition metal's spin would otherwise change. In tests that scaling itself lowered a state by up to 0.14 eV (2% of an ionisation energy), and which states had it isn't recorded. The shift can also miss much of a degenerate level's lowering, which matters most in small radicals of heavy metals. Adiabatic values and thresholds are for 0 K, with the same unscaled zero-point energies. Vertical ones have none. An affinity is positive where the anion lies below the neutral.", "neutrals_whose_search_was_refined_in_PBE0-D3(BJ)_in_dft": ["WMe5", "WMe4", "CH3"]}, "checks_against_measurements": ["On 24 measured vertical ionisation energies of transition metals' compounds (d⁰ and d¹⁰ halides and oxides, metallocenes and two carbonyls), ωB97M-V is off by a mean of 0.22 eV (2.3%), which passes the limit of 5% that was set beforehand, as do its trends. It had no case like this one, so this counts as unchecked.", "On 23 measured adiabatic ionisation energies of transition metals' compounds (small oxides, carbonyls, Cp compounds and three monofluorides), ωB97M-V is off by a mean of 0.22 eV (2.9%), which passes the limit of 5% that was set beforehand, as do its trends. It had no case like this one, so this counts as unchecked.", "On 36 measured adiabatic electron affinities of transition metals' compounds (mostly oxides and carbonyls, with only two halides), ωB97M-V is off by a mean of 0.20 eV (9.8%), which passes the limit of 12% that was set beforehand, as do its trends. It had no case like this one, so this counts as unchecked.", "On 14 measured vertical detachment energies (two thirds of them of metal halides' closed-shell anions), ωB97M-V is off by a mean of 0.13 eV (2.7%), but that is too few to judge. It gave no value for 1 more. Its mean signed error is -2.0%, and its largest is 0.22 eV. Its differences between related molecules are 17% off, and 5 of the 5 that are clearly not zero have the right sign. The other methods' mean errors are PBE0-D3(BJ) 11.1% on 14, r²SCAN-D4 15.0% on 14, B2GP-PLYP-D3(BJ) 5.4% on 14, CCSD(T) 1.2% on 14.", "On 16 measured thresholds of dissociative ionisation (of halomethanes, three hydrides and three carbonyls), ωB97M-V is off by a mean of 0.25 eV (2.1%), which passes the limit of 3% that was set beforehand, as do its trends. It had no case like this one, so this counts as unchecked.", "Vertical affinities and the other thresholds have no check of their own."], "check_of_the_search": "120 of these molecules, of up to 25 atoms, were drawn at random and calculated again from other starts, with twice the search. Of 63 main-group ones, 59 kept their ionisation energies and adiabatic affinity within 0.05 eV (about 0.5% of an ionisation energy), and in 1 a value changed by over 0.2 eV or only one search found the ion. Of 57 with a transition metal, 54 kept their ionisation energies and adiabatic affinity within 0.05 eV (about 0.5% of an ionisation energy), and in none a value changed by over 0.2 eV or only one search found the ion.", "check_in_a_second_code": "Psi4 1.11 repeated ωB97M-V's single points for 56 small molecules drawn at random, from its own first guess and with no search for the electronic state. Of 99 adiabatic ionisation energies and affinities, 88 agree within 0.02 eV (about 0.2% of an ionisation energy, or 1% of an affinity), and 9 differ by over 0.1 eV. In 8 of those Psi4's total energies are the higher, as they would be if it stopped in a higher state. The median difference is 0.3 meV. ", "doubts": ["Some of these results are doubtful; see the notes after them."], "ionisation": {"vertical_ionisation_energy": {"eV": {"ωB97M-V": 6.74, "PBE0-D3(BJ)": 6.61, "r²SCAN-D4": 6.5, "B2GP-PLYP-D3(BJ)": 6.59, "CCSD(T)": 6.72}, "agreement": "They agree on its sign, and span 0.24 eV (4% of ωB97M-V's).", "of_which_eV": {"spin–orbit": -0.01}}, "adiabatic_ionisation_energy": {"eV": {"ωB97M-V": 6.59, "PBE0-D3(BJ)": 6.45, "r²SCAN-D4": 6.36, "B2GP-PLYP-D3(BJ)": 6.46, "CCSD(T)": 6.62}, "agreement": "They agree on its sign, and span 0.26 eV (4% of ωB97M-V's).", "of_which_eV": {"zero-point": 0.05, "spin–orbit": -0.02}}, "the_ion's_relaxation_from_the_neutral's_structure_in_ωB97M-V_eV": -0.19, "the_orbital_that_is_emptied_in_ωB97M-V": {"percent_on": {"W 5d": 87, "H 1s": 10}, "rms_radius_Å": 1.5, "without_that_electron_it_is_a": "singlet"}}, "attachment": {"vertical_electron_affinity": {"eV": {"ωB97M-V": 0.16, "PBE0-D3(BJ)": 0.02, "r²SCAN-D4": 0.02, "B2GP-PLYP-D3(BJ)": 0.03, "CCSD(T)": 0.17}, "agreement": "They leave its sign open, as one is within 0.05 eV of zero, and span 0.15 eV (94% of ωB97M-V's).", "of_which_eV": {"spin–orbit": 0.1}}, "adiabatic_electron_affinity": {"eV": {"ωB97M-V": 1.02, "PBE0-D3(BJ)": 0.8, "r²SCAN-D4": 0.71, "B2GP-PLYP-D3(BJ)": 0.81, "CCSD(T)": 0.97}, "agreement": "They agree on its sign, and span 0.31 eV (30% of ωB97M-V's).", "of_which_eV": {"zero-point": 0.15, "spin–orbit": 0.0}}, "anion's_vertical_detachment_energy": {"eV": {"ωB97M-V": 1.68, "PBE0-D3(BJ)": 1.58, "r²SCAN-D4": 1.49, "B2GP-PLYP-D3(BJ)": 1.57, "CCSD(T)": 1.7}, "agreement": "They agree on its sign, and span 0.21 eV (12% of ωB97M-V's).", "of_which_eV": {"spin–orbit": -0.13}}, "the_ion's_relaxation_from_the_neutral's_structure_in_ωB97M-V_eV": -0.81, "the_extra_electron's_orbital_in_the_relaxed_anion_in_ωB97M-V": {"percent_on": {"W 5d": 88, "H 1s": 9}, "rms_radius_Å": 1.5, "without_that_electron_it_is_a": "doublet"}}, "breaking": {"a_threshold_is": "The least energy that an electron has to bring, for two parts at rest in their lowest forms. An ion can appear later than that, since no barrier or rate of breaking is calculated, and attachment happens only at the molecule's resonances, which aren't calculated either. A negative threshold means that the step gives out energy. To break a bond into neutrals or an ion pair, an electron usually has to excite the molecule first, which can take several eV more than the energy given. Only the breaks that are listed were calculated, and another, such as one within a ligand or the loss of H2 or HX, may need less.", "breaks": [{"parts": [{"species": "WMe4", "name": "tetramethyltungsten", "spins": {"WMe4": "triplet", "WMe4⁺": "doublet", "WMe4⁻": "doublet"}, "in_ωB97M-V_eV": {"adiabatic ionisation energy": 6.6, "adiabatic electron affinity": 0.14}}, {"species": "CH3", "name": "methyl radical", "spins": {"CH3": "doublet", "CH3⁺": "singlet", "CH3⁻": "singlet"}, "in_ωB97M-V_eV": {"adiabatic ionisation energy": 9.74, "adiabatic electron affinity": 0.05}}], "thresholds": [{"bond dissociation energy at 0 K": "WMe5 → WMe4 + CH3", "eV": {"ωB97M-V": 1.69, "PBE0-D3(BJ)": 1.67, "r²SCAN-D4": 1.57, "B2GP-PLYP-D3(BJ)": 1.77, "CCSD(T)": 1.8}, "agreement": "They agree on its sign, and span 0.23 eV (14% of ωB97M-V's).", "of_which_eV": {"zero-point": -0.23, "spin–orbit": 0.0}}, {"dissociative ionisation": "e⁻ + WMe5 → WMe4⁺ + CH3 + 2 e⁻", "eV": {"ωB97M-V": 8.3, "PBE0-D3(BJ)": 8.2, "r²SCAN-D4": 8.06, "B2GP-PLYP-D3(BJ)": 8.3, "CCSD(T)": 8.47}, "agreement": "They agree on its sign, and span 0.41 eV (5% of ωB97M-V's).", "of_which_eV": {"zero-point": -0.25, "spin–orbit": -0.02}, "dissociation_energy_of_WMe5⁺_into_these_in_ωB97M-V_eV": 1.71}, {"dissociative ionisation": "e⁻ + WMe5 → WMe4 + CH3⁺ + 2 e⁻", "eV": {"ωB97M-V": 11.43, "PBE0-D3(BJ)": 11.66, "r²SCAN-D4": 11.72, "B2GP-PLYP-D3(BJ)": 11.54, "CCSD(T)": 11.6}, "agreement": "They agree on its sign, and span 0.29 eV (3% of ωB97M-V's).", "of_which_eV": {"zero-point": -0.19, "spin–orbit": 0.0}, "dissociation_energy_of_WMe5⁺_into_these_in_ωB97M-V_eV": 4.84}, {"dissociative attachment": "e⁻ + WMe5 → WMe4⁻ + CH3", "eV": {"ωB97M-V": 1.55, "PBE0-D3(BJ)": 1.71, "r²SCAN-D4": 1.63, "B2GP-PLYP-D3(BJ)": 1.64, "CCSD(T)": 1.48}, "agreement": "They agree on its sign, and span 0.23 eV (15% of ωB97M-V's).", "of_which_eV": {"zero-point": -0.3, "spin–orbit": -0.05}, "dissociation_energy_of_WMe5⁻_into_these_in_ωB97M-V_eV": 2.58}, {"dissociative attachment": "e⁻ + WMe5 → WMe4 + CH3⁻", "eV": {"ωB97M-V": 1.64, "PBE0-D3(BJ)": 1.74, "r²SCAN-D4": 1.7, "B2GP-PLYP-D3(BJ)": 1.82, "CCSD(T)": 1.74}, "agreement": "They agree on its sign, and span 0.18 eV (11% of ωB97M-V's).", "of_which_eV": {"zero-point": -0.26, "spin–orbit": 0.0}, "dissociation_energy_of_WMe5⁻_into_these_in_ωB97M-V_eV": 2.66}, {"ion pair": "e⁻ + WMe5 → WMe4⁺ + CH3⁻ + e⁻", "eV": {"ωB97M-V": 8.24, "PBE0-D3(BJ)": 8.27, "r²SCAN-D4": 8.19, "B2GP-PLYP-D3(BJ)": 8.35, "CCSD(T)": 8.42}, "agreement": "They agree on its sign, and span 0.23 eV (3% of ωB97M-V's).", "of_which_eV": {"zero-point": -0.28, "spin–orbit": -0.02}}]}], "notes": ["In ωB97M-V the lowest dissociative ionisation here is e⁻ + WMe5 → WMe4⁺ + CH3 + 2 e⁻, at 8.30 eV. It's the lowest in the other methods too.", "In ωB97M-V the lowest dissociative attachment here is e⁻ + WMe5 → WMe4⁻ + CH3, at 1.55 eV. It's the lowest in the other methods too."]}, "structures": [{"species": "WMe5", "spin": "doublet", "⟨S²⟩_in_ωB97M-V": 0.76, "in_ωB97X-D3(BJ)": {"parts": [{"part": "W", "count": 1, "Hirshfeld_charge_e": 0.58, "Hirshfeld_spin": 0.87}, {"part": "Me", "count": 1, "distances_Å": {"W–C": 2.085}, "Hirshfeld_charge_e": -0.07, "Hirshfeld_spin": 0.01}, {"part": "Me", "count": 4, "distances_Å": {"W–C": 2.129}, "Hirshfeld_charge_e": -0.13, "Hirshfeld_spin": 0.03}], "angles_degrees": {"C–W–C": [80, 82, 113, 114, 133, 134]}, "zero_point_energy_eV": 4.841, "atoms_Å": "W 0.000 0.000 0.000; C -1.618 1.316 0.005; H -1.249 2.357 0.038; H -2.251 1.138 0.893; H -2.236 1.188 -0.902; C -0.470 -1.912 -0.810; H 0.415 -2.458 -1.177; H -1.035 -2.578 -0.138; H -1.093 -1.691 -1.701; C 1.174 0.135 -1.772; H 1.323 1.213 -1.978; H 0.696 -0.333 -2.649; H 2.177 -0.306 -1.655; C 1.765 0.842 0.855; H 1.508 1.297 1.829; H 2.214 1.614 0.207; H 2.534 0.078 1.053; C 0.147 -1.180 1.772; H 0.520 -0.628 2.650; H 0.774 -2.076 1.637; H -0.878 -1.542 1.984"}}, {"species": "WMe5⁺", "spin": "singlet", "spins_relaxed": ["singlet", "triplet"], "electronic_energies_of_other_low_spins_over_this_one_eV": {"triplet": {"ωB97M-V": 0.45, "PBE0-D3(BJ)": 0.53, "r²SCAN-D4": 0.72, "B2GP-PLYP-D3(BJ)": 0.72}}, "starts_relaxed": {"by the learned potential": 36, "by DFT": 6}, "in_ωB97X-D3(BJ)": {"parts": [{"part": "W", "count": 1, "Hirshfeld_charge_e": 0.78}, {"part": "Me", "count": 4, "distances_Å": {"W–C": 2.087}, "Hirshfeld_charge_e": 0.04}, {"part": "Me", "count": 1, "distances_Å": {"W–C": 2.052}, "Hirshfeld_charge_e": 0.05}], "angles_degrees": {"C–W–C": [81, 82, 112, 113, 135]}, "zero_point_energy_eV": 4.893, "atoms_Å": "W 0.000 0.000 0.000; C 0.205 -1.404 1.531; H 1.264 -1.687 1.636; H -0.201 -1.116 2.510; H -0.346 -2.285 1.152; C -2.016 -0.194 0.504; H -2.559 0.189 -0.379; H -2.257 -1.264 0.611; H -2.347 0.352 1.398; C -0.528 2.018 -0.086; H -1.486 2.120 -0.620; H 0.260 2.476 -0.710; H -0.582 2.548 0.875; C 0.440 -0.769 -1.851; H -0.480 -0.877 -2.456; H 0.914 -1.764 -1.750; H 1.139 -0.098 -2.384; C 1.685 0.803 0.935; H 2.447 0.012 0.797; H 1.590 1.030 2.006; H 2.025 1.699 0.393"}}, {"species": "WMe5⁻", "spin": "triplet", "⟨S²⟩_in_ωB97M-V": 2.01, "spins_relaxed": ["singlet", "triplet"], "electronic_energies_of_other_low_spins_over_this_one_eV": {"singlet": {"ωB97M-V": 0.37, "PBE0-D3(BJ)": 0.39, "r²SCAN-D4": 0.38, "B2GP-PLYP-D3(BJ)": 0.37, "note": "This is a mixture of spins (⟨S²⟩ is 1.00 in ωB97M-V), so the pure singlet's gap may differ much. It's probably about twice as large."}}, "starts_relaxed": {"by the learned potential": 36, "by DFT": 4}, "in_ωB97X-D3(BJ)": {"parts": [{"part": "W", "count": 1, "Hirshfeld_charge_e": 0.43, "Hirshfeld_spin": 1.68}, {"part": "Me", "count": 3, "distances_Å": {"W–C": 2.137}, "Hirshfeld_charge_e": -0.23, "Hirshfeld_spin": 0.05}, {"part": "Me", "count": 2, "distances_Å": {"W–C": 2.264}, "Hirshfeld_charge_e": -0.38, "Hirshfeld_spin": 0.08}], "angles_degrees": {"C–W–C": [90, 120, 180]}, "zero_point_energy_eV": 4.694, "atoms_Å": "W 0.000 0.000 0.000; C -1.648 1.358 -0.075; H -1.185 2.258 0.389; H -2.521 1.089 0.547; H -1.982 1.654 -1.087; C -0.220 -1.989 -0.750; H 0.387 -2.237 -1.640; H -0.137 -2.797 0.000; H -1.282 -1.960 -1.078; C 0.667 0.697 -2.048; H 0.793 1.801 -2.105; H -0.056 0.428 -2.849; H 1.642 0.260 -2.354; C 1.868 0.633 0.822; H 1.861 0.876 1.900; H 2.398 1.424 0.261; H 2.462 -0.301 0.704; C -0.667 -0.698 2.048; H -0.795 0.141 2.767; H 0.056 -1.399 2.519; H -1.642 -1.232 2.023"}}], "notes_on_the_results": {"doubts": ["In ωB97M-V, WMe5⁻ at the neutral's structure is a mixture of spins (⟨S²⟩ is 0.45, against 0.00 for a pure singlet), and no energy is corrected for that."]}, "run_times": ["ωB97X-D3(BJ) relaxations of a neutral species, with its vibrations, and its single points in four functionals and with spin–orbit coupling, and its ions at that structure, its Hartree–Fock orbitals and its dipole in small fields, in PySCF, 2 runs (17 to 21 atoms): 832 to 1,705 s each on 8 vCPUs (AMD EPYC).", "CCSD(T) in a quadruple-zeta basis, in PySCF, 6 runs (21 atoms): 629 to 8,648 s each on 32 vCPUs (AMD EPYC, Intel Xeon).", "search over the ions' shapes, conformers and spins, with the learned potential OrbMol-v2, 3 runs (4 to 21 atoms): 24 to 184 s each on 4 vCPUs (AMD EPYC).", "ωB97X-D3(BJ) relaxations of a cation, with its vibrations, and its single points in four functionals and with spin–orbit coupling, in PySCF, 2 runs (17 to 21 atoms): 590 to 1,796 s each on 8 vCPUs (AMD EPYC).", "ωB97X-D3(BJ) relaxations of an anion, with its vibrations, and its single points in four functionals and with spin–orbit coupling, in PySCF, 2 runs (17 to 21 atoms): 1,581 to 1,604 s each on 8 vCPUs (AMD EPYC).", "CCSD(T) in a quadruple-zeta basis, in PySCF, 5 runs (17 atoms): 3,461 to 5,003 s each on 16 vCPUs (AMD EPYC, Intel Xeon).", "ωB97X-D3(BJ) relaxations of a neutral species, with its vibrations, and its single points in four functionals and with spin–orbit coupling, and its ions at that structure, its Hartree–Fock orbitals and its dipole in small fields, in PySCF (4 atoms): 35 s on 4 vCPUs (AMD EPYC).", "CCSD(T) in a quadruple-zeta basis, in PySCF, 3 runs (4 atoms): 9 to 14 s each on 4 vCPUs (AMD EPYC).", "ωB97X-D3(BJ) relaxations of a cation, with its vibrations, and its single points in four functionals and with spin–orbit coupling, in PySCF (4 atoms): 17 s on 4 vCPUs (AMD EPYC).", "ωB97X-D3(BJ) relaxations of an anion, with its vibrations, and its single points in four functionals and with spin–orbit coupling, in PySCF (4 atoms): 29 s on 4 vCPUs (AMD EPYC).", "a repeat of two charges' ωB97M-V single points, for the orbital between them, in PySCF (21 atoms): 190 s on 8 vCPUs (AMD EPYC)."]}